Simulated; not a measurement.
{"formula": "AgZnAl", "space_group": "P3m1", "property": "plasma frequency and Fermi velocity", "method": {"name": "r²SCAN", "program": "The DFT code and BoltzTraP2 26.3.1", "known_error": "In our tests on 28 metals, its plasma frequencies missed the measured ones by 13% in the median and were mostly too high, most of all in the magnets Fe and FeSn, at 1.7 and 2.6 times the measured."}, "notes": ["BoltzTraP2 interpolated the bands from 1103 irreducible k-points. The sums over the Fermi surface are at 300 K, without spin–orbit coupling. The plasma frequency is Drude's, unscreened. All electrons are taken to have one mean free path λ, which isn't calculated. Correlations that make electrons heavier are left out."], "structure": {"cell": {"a": 2.891, "c": 6.556}, "sites": [["Ag", "1a", 0, 0, 0], ["Zn", "1b", "1/3", "2/3", 0.3357], ["Al", "1c", "2/3", "1/3", 0.662]], "relaxed_in": "r²SCAN", "starting_structure": "a calculated one from the Alexandria database"}, "values": {"plasma_frequency_eV": 7.84, "rms_fermi_velocity_1e5_m_per_s": 11.3, "resistivity_times_mean_free_path_1e-16_ohm_m2": 9.53, "lowest_plasma_frequency_eV": 7.33, "highest_plasma_frequency_eV": 8.08, "resistivity_times_mean_free_path_along_best_axis_1e-16_ohm_m2": 8.77, "resistivity_times_mean_free_path_along_worst_axis_1e-16_ohm_m2": 11.5}, "ground_state": {"method": "r²SCAN", "program": "dft", "energy_above_hull_meV_per_atom": 36, "magnetic_order": "none"}, "notes_on_the_results": {"notes": ["The plasma frequency is 8.08 eV in the ab plane and 7.33 along c, with a root mean square of 7.84. On their own k-mesh, these sums have 0.29 states per eV and atom at the Fermi level.", "The resistivity times λ is 8.77 × 10⁻¹⁶ Ω m² in the ab plane and 11.5 along c, with a harmonic mean of 9.53."]}, "run_times": {"this_property": ["r²SCAN single point with band energies, 5 runs (3 atoms, 1,125 k-points): from 11 s (bands at 320 k-points) to 20 s (bands at 449 k-points) on 4 vCPUs (AMD EPYC), summing to 74 s.", "BoltzTraP2, band interpolation and Boltzmann transport, 3 runs (3 atoms, 2 bands): from 10 s (168 irreducible k-points) to 15 s (1,103 irreducible k-points) on 4 vCPUs (AMD EPYC), summing to 35 s.", "Together these used 7.3 vCPU-minutes."]}}